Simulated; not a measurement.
{"formula": "MnB2I8", "space_group": "C2/m", "property": "relaxed structure and formation energy", "method": {"name": "r²SCAN+U+rVV10 (U = 1.7 eV on Mn)", "program": "our DFT code", "known_error": "On oxides and halides with a U in our tests, it missed measured formation enthalpies by 0.03 eV per atom and volumes by 2% on average. Its competing phases and elements may have used any of our builds. Put on one zero, their energies agreed within 0.13 meV per atom in nine of ten, but about one magnetic run in fifty ended in another state."}, "notes": ["The values with spin–orbit coupling rest on a further run, with no atom moved and the spins started along c. All the others leave it out. In our tests on six compounds, our DFT code and VASP differed by 0.01 eV per atom on average in the coupling's effect on the formation energy.", "The hull is built from a list of measured and predicted phases of these elements, in the same method. Most of those were relaxed by a learned potential and then loosely by DFT, which in a few left the potential's cell as it was.", "The energies of the metals with a U, and of O₂, F₂ and Cl₂, each have a shift that is fitted to measured formation enthalpies.", "A label such as I1 counts that element's sites, in the structure's order.", "Our list of phases has no other structure of this formula, so none was compared.", "Its gap is called direct or indirect in the zone of the magnetic cell, which is twice as large as the crystal's primitive cell and folds its bands.", "In our tests on five chlorides and bromides, the gap in r²SCAN with a U was up to 1.5 eV too narrow.", "r²SCAN+U+rVV10 can choose the wrong magnetic order, or give one to a crystal that really has none."], "structure": {"cell": {"a": 12.339, "b": 10.089, "c": 6.463, "beta": 96.71}, "sites": [["Mn", "2a", 0, 0, 0], ["B", "4i", 0.2018, 0, 0.6567], ["I", "4i", 0.1987, 0, 0.3072], ["I", "4i", 0.3766, 0, 0.7871], ["I", "8j", 0.1137, 0.1815, 0.7635]], "relaxed_in": "r²SCAN+U+rVV10 (U = 1.7 eV on Mn)", "before_relaxation": {"source": "a guess, made by putting other elements into a known structure and scaling its cell", "space_group": "C2/m", "cell": {"a": 12.793, "b": 10.937, "c": 6.625, "beta": 94.41}, "sites": [["Mn", "2a", 0, 0, 0], ["B", "4i", 0.1943, 0, 0.647], ["I", "4i", 0.1882, 0, 0.2745], ["I", "4i", 0.3755, 0, 0.771], ["I", "8j", 0.0953, 0.1751, 0.7774]]}}, "values": {"formation_energy_eV_per_atom": -0.229, "energy_above_hull_meV_per_atom": 52, "band_gap_eV": 2.47, "gap_is_direct": false, "least_direct_gap_eV": 2.49, "density_g_per_cm3": 4.54, "volume_Å3_per_atom": 36.32, "magnetic_order": "antiferromagnetic", "kind_of_order_is_decided_in_this_method": true, "net_moment_μB_per_formula_unit": 0.0, "formation_energy_with_spin_orbit_eV_per_atom": -0.214, "band_gap_with_spin_orbit_eV": 2.43, "dimensions_of_bonding": 1, "is_polar": false, "nearest_neighbours_Å": {"B–I": 2.22, "Mn–I": 2.86}, "neighbours": {"Mn": "6 I (4 at 2.86 and 2 at 2.97 Å) [MnI₆ octahedron, angles 80 to 100°]", "B": "4 I (1 at 2.22, 1 at 2.25 and 2 at 2.28 Å)", "I1": "1 B at 2.25 Å and 1 Mn at 2.97 Å (B–I–Mn 126°)", "I2": "1 B at 2.22 Å", "I3": "1 B at 2.28 Å and 1 Mn at 2.86 Å (B–I–Mn 86°)"}, "lowest_mixture_of_other_formulas": [{"formula": "BI3", "space_group": "P6_3/m", "share_of_atoms": 0.727, "formation_energy_eV_per_atom": -0.069, "structure_is_from": "the Materials Project"}, {"formula": "MnI2", "space_group": "P-3m1", "share_of_atoms": 0.273, "formation_energy_eV_per_atom": -0.848, "structure_is_from": "the Materials Project"}], "energy_above_that_mixture_meV_per_atom": 52}, "notes_on_the_results": {"notes": ["DFT reaches this structure both by itself and after a learned potential has taken the relaxation's first steps. No distortion of lower symmetry was looked for, except any that an order of spins or orbitals brings, so the crystal may be unstable against one.", "The lowest orders that were compared lie within 1 meV per magnetic atom of each other, so in this method the crystal would order only below about 10 K, if at all, unless other pairs of spins couple more strongly.", "Through its 6 I, Mn shares edges with 2 B, and corners with 2 B. Through its 4 I, B shares an edge with 1 Mn, and a corner with 1 Mn.", "The strongest bonds, judged by their lengths, form chains, and the shortest contact between those is I–I at 3.86 Å.", "The formation energy is relative to Mn's fitted energy, α-rhombohedral B and solid I₂.", "Occupations of the d shells' natural orbitals, out of 1 for each spin, with U = 1.7 eV on Mn: Mn, majority 1.00 × 4, 0.99 and minority 0.13, 0.10, 0.03 × 2, 0.01."]}, "run_times": {"relaxation_and_ground_state": ["The learned potential PET-OMat, first guess at the structure, which DFT may not use (11 atoms): 7 s on 4 vCPUs (Intel Xeon).", "Our DFT code, r²SCAN+U+rVV10 single point, 6 runs (spin-polarised): from 6 s (11 atoms, 16 k-points, light settings) to 10 s (11 atoms, 24 k-points) on 4 vCPUs (AMD EPYC), summing to 52 s.", "Our DFT code, r²SCAN+U+rVV10 single point, 8 runs (spin-polarised, light settings): from 5 s (11 atoms, 48 k-points) to 20 s (22 atoms, 24 k-points) on 16 vCPUs, summing to 98 s.", "Our DFT code, r²SCAN+U+rVV10 relaxation, 7 runs (spin-polarised): from 11 s (11 atoms, 18 k-points, 2 steps) to 35 s (22 atoms, 48 k-points, 2 steps) on 16 vCPUs, summing to 2.3 min.", "Our DFT code, r²SCAN+U+rVV10 single point with band energies, 4 runs (22 atoms, spin-polarised): from 10 s (2×2×2 k-mesh, bands at 12 k-points) to 1.9 min (48 k-points, bands at 53 k-points) on 16 vCPUs, summing to 3.5 min.", "Our DFT code, r²SCAN+U+rVV10+SOC single point with band energies (22 atoms, 2×2×2 k-mesh, bands at 12 k-points): 29 s on 16 vCPUs (AMD EPYC).", "Together these used 2.2 vCPU-hours."]}}